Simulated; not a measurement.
{"formula": "Zr2TiNb", "space_group": "Fm-3m", "property": "optical response and colour of a metal", "method": {"name": "r²SCAN", "program": "dft", "known_error": "In our tests on 21 metals, its reflectance near 633 nm missed the measured one by 4 percentage points in the median, but by 19 to 28 in copper, TiN and AuAl₂, and in an earlier test by 38 in VN."}, "notes": ["The spectrum is that of independent particles, without local fields or spin–orbit coupling. The free electrons' damping isn't calculated, but taken as 0.1 eV. The transitions between bands are smeared by 0.1 eV, and their lifetimes, which would smooth peaks and dips, are left out.", "A reflectance is a flat surface's at normal incidence, and the colour is that of its mirror reflection in daylight. They and ε are means over polarisations. The film is free-standing and has that mean ε, and the sunlight is AM1.5G. The sphere is far smaller than the wavelength, and a value for a range is a mean over photon energy. The dip is the lowest clear local minimum from 390 to 750 nm, and its place is only rough.", "These are the figures of the magnetic order that is given, and can change much with that order. The plasma energy and colour can be far off if the moments are false.", "The lowest plasmon is taken as the first energy at which ε₁ rises through zero with an ε₂ under 2, or under 5 if that zero is sharp. The strongest peak of energy loss can lie far higher. Over 8 eV ε₁ often grazes zero, so the plasmon can be many eV wide, and another zero could have counted. Its energy hasn't been tested against measurement.", "The remaining notes are on the crystal's structure and ground state.", "r²SCAN can give a metal moments that are too large, or that the real one lacks, and can choose the wrong order."], "values": {"unscreened_plasma_energy_of_free_electrons_eV": 5.1, "lowest_plasmon_eV": 9.8, "interband_onset_eV": null, "reflectance_percent": {"450 nm": 44, "550 nm": 43, "633 nm": 50, "650 nm": 52}, "permittivity_at_633_nm": {"ε1": -2.0, "ε2": 13}, "dip_in_reflectance": {"wavelength_nm": 480, "reflectance_percent": 42}, "interband_ε2": {"0.5 eV": 42, "0.75 eV": 56, "1 eV": 42, "1.25 eV": 25, "1.5 eV": 18, "2 eV": 12, "3 eV": 15, "5 eV": 13}, "plasmonic_quality_−ε1/ε2_at_633_nm": 0.16, "colour_CIELAB": {"L*": 72, "a*": 4, "b*": 1, "C*": 4}, "sunlight_absorbed_by_an_opaque_piece_percent": 41, "daylight_through_a_10_nm_film_percent": 34, "absorption_of_a_small_sphere_in_water_um2_per_um3": {"400 to 700 nm": 16, "700 to 1350 nm": 5.9}, "mean_interband_ε2_from_800_to_2500_nm": 37}, "structure": {"cell": {"a": 6.936}, "sites": [["Zr", "8c", 0.25, 0.25, 0.25], ["Ti", "4a", 0, 0, 0], ["Nb", "4b", 0.5, 0.5, 0.5]], "relaxed_in": "r²SCAN", "starting_structure": "a calculated one from the Alexandria database"}, "ground_state": {"method": "r²SCAN", "program": "dft", "energy_above_hull_meV_per_atom": 78, "magnetic_order": "ferrimagnetic"}, "notes_on_the_results": {"notes": ["The mean ε₁ first rises through zero at 2.09 eV, but with an ε₂ of 12 that is too damped to count as a plasmon. The lowest zero that is sharp, or has little loss, is the plasmon at 9.80 eV.", "Up to 8 eV, the mean ε₂ of the transitions between bands has local peaks of 56 at 0.8 eV, 20 at 3.9 eV and 3.4 at 7.6 eV. It is already over 1 at 0.3 eV, the lowest energy that is looked at, so no onset is given. A clear window, in which it stays under 1 just above the plasmon, is looked for only where the plasmon lies under 5 eV.", "Between 0.5 and 5 eV, a small sphere of it in water absorbs with its most prominent peak at 4.82 eV, where its cross-section for each volume is 50 μm² per μm³ and ε is −4.0 + 10i. The sphere's plasmon needs ε₁ near −3.5 and a small ε₂."]}, "run_times": {"this_property": ["r²SCAN single point with independent-particle optics (4 atoms, 14×14×14 k-mesh, 73 bands, k·p interpolation between the k-points, spin-polarised): 1.8 min on 4 vCPUs (Intel Xeon)."]}}